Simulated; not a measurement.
{"film": "Mo", "face": "Mo(110)", "precursor": "MoF6", "co_reactants": ["CH3CH2OH"], "about": "A calculated cycle of thermal atomic layer deposition (ALD), in growth on one face of the film itself, so it says nothing of nucleation on another material. Its values are calculated, and use a measurement only where they say so. The precursor and the process may never have been tried, and volatility wasn't calculated. * marks an adsorbed species, (g) a gas and (s) a solid. Formulas show which atoms are joined, and no multiple bonds.", "caveat": "In rev-vdW-DF2's tests of this slab with Cl, CO and an adatom, a finer k-mesh than the energies' moved an energy of adsorption by up to 0.03 eV (1.5%), a wider cell (where the site was the same) by 0.02 eV (0.8%), and more held layers by 0.02 eV (0.9%), where the percentages are of those energies' mean size.", "series": ["Thermal ALD on Mo(110) with CH3CH2OH, in which the metal's precursor changes", "Thermal ALD on Mo(110) from MoF6, in which the co-reactant changes", "Thermal ALD from MoF6 and CH3CH2OH, in which the film or its face changes"], "conditions": "MoF6 at 10 Pa for 2 s, then CH3CH2OH at 100 Pa for 10 s, each followed by 5 s in vacuum.", "method": {"slab": "The slab was cut from the crystal at rev-vdW-DF2's lattice (a = 3.149 Å), and is 6.7 Å thick, with its lowest 50% of atoms held.", "dft": "Plane-wave PAW DFT in our DFT code. Each adsorbed fragment and each step was calculated alone on a slab about 11 to 14 Å wide. Learned potentials proposed poses and paths, and rev-vdW-DF2 gave the structures and the adsorbates' harmonic vibrations. r²SCAN+rVV10, optB88-vdW and RPBE are single points on those. optB88-vdW is close kin to rev-vdW-DF2, so their agreement shows little. RPBE has no dispersion, and can leave a molecule unbound on those structures, which acts as a false barrier to its landing, so its kinetics means little for bulky precursors.", "network": "The steps were listed by rule: the loss of each ligand, the scissions of small fragments, chosen transfers of H and of ligands, and the ways to volatile products. A step outside that list may be faster. A metal complex or silane that any of our cycles doses is taken only in the pose in which it lands, even where a step makes it on the face. Some have a form that is lower by 0.2 to about 2 eV, so such a step can be far too slow. A larger ligand breaks down only by the one or two routes that a rough search with the learned potential PET-MAD found easiest, and takes H in one order. That choice matters: for one Ru precursor, adding other cycles' carbon fragments cut the growth 7 to 600 times, and the precursor's own deposition thousands of times.", "rates": "Harmonic transition-state theory, on the adsorbates' own modes less a saddle's lowest, with those under 50 cm⁻¹ raised to that, and ideal gases with their full entropy. There's no tunnelling, and equivalent paths count once. Diffusion and a molecule's landing in its adsorbed state are assumed to have no barrier. An atom joins or leaves a solid, with no barrier, as a bare adatom. On a flat face a lone one usually lies well above the solid, so the last ligand may leave more easily at a real step or island. A metal atom can also do so with one of the face's O, as at a kink, and in a further run with one halogen. Either can give etching, which may or may not be real. Where DFT's layers of a compound film's own elements, or of Al or Zn, gather into islands, atoms also pass straight between those and the solids, which can speed etching as well as growth, though a step's values are a lone adatom's. Other atoms first have to leave theirs.", "simulation": "Our own mean-field rate equations, with 15 sites a nm² and nothing fitted to measurements, ran from the clean face for up to 100 cycles. Residues can go on building up for thousands, so even a growth that isn't marked as still changing may later fall, or stop. By-products never return, one with a metal, Si or B but no C or H leaves no faster than its vapour pressure in that functional allows (where it isn't also a reactant, and the calculated solids and 100 Pa of O2 can make it up; RPBE's is often many powers of ten above the others', and can give false etching), and the face keeps its structure. In a cycle, residues stay on top and block the face, and a solid that their chemical potentials favour is only noted. The precursor was also run by itself, on the steps that all its cycles on this face share, and once more with its metal's carbides, nitrides, oxides and phosphides free to grow and one atomic layer of the film within reach. Any carbon of its own can also become graphite, with no barrier, in a third such run, and in no other. In those three its own O, and its N except on a nitride, are crowded as its other fragments are. No other solid has a surface of its own, so the model can miss the growth of an oxide that ends a real window. The cycles ended sooner only where they repeated exactly, or were very slow to integrate. Any others are marked as still changing if their deposit varied by over 5% plus 0.005 atoms a nm² in the last 30, unless they swing. A swing's mean can depend on the time steps. Bare foreign adatoms that are under 1e-20 a site name no solid, unless the face also holds islands of them, or bare carbon chains.", "crowding": "A fragment's binding weakens as in DFT's layers of it, or of one with the same two or more atoms other than H, and steeply beyond the densest, which a small cell can make too sharp for a large ligand. Any other, and NH3, is raised by the layer's spreading pressure times its van der Waals footprint, and if it's volatile by at most its binding. Any attraction in DFT's layers is left out, unless single atoms gather into islands. A gas with a calculated vapour pressure counts as volatile above 1e-4 Pa, a sharp switch that can itself start or stop the growth. Only this cycle's own layers lend their curves, so another cycle on this face may crowd the same fragment differently. A molecule that may lie on top of the layer takes almost no room, so one that evaporates slowly can pile up past a layer. A metal complex's saddle is raised as its reactants are, and any other by the mean of its two sides. There are no hydrogen bonds between unlike species, so NH3 and H2O are hindered too much. In 5678 of our rev-vdW-DF2 calculations of a fragment or a saddle in a layer of another, made after this rule was chosen, the mean rise was 0.52 eV, and 0.80 eV by this rule, whose mean error was 0.50 eV (77% of the rises' mean size). 40% of those layers were of O, CO, Cl or F, and 75% on pure metals. A full layer can jam, since a step's products need their whole size in it, which can give a false lack of growth. Growth can be very sensitive to those sizes: making one residue 7% smaller cut one cycle's a hundredfold, and giving fragments that differ only in H their own sizes, in place of one, moved some onsets by over 200 K, in several functionals alike. The model also assumes that H crowds only H, that bare metal atoms crowd only each other, that a co-reactant's own O, N, halogen, Si, B, Al or Zn species crowd only each other (but for O beside a halide or oxide precursor), and that all the rest crowd each other. In DFT's layers those groups do crowd each other. The assumption stands in for a real layer's defects and for reactions on top of it, so the groups' amounts can add up to more than a real face holds. One further run has a single group. Where a layer was calculated in two cells, and its lone fragment binds more strongly in the wider one than in the narrower, that gain is left out, as is any smaller repulsion."}, "checks_against_measurements": ["This model missed our pass mark against published processes (70% of each outcome right, and temperatures within 50 K, better than guessing their median and 75% in order). So did an earlier version, whose cases guided its changes. It ran at its own doses, on flat faces, and is fitted to no case, but wasn't built blind to any. Growth counted, self-limited or not, at any temperature that the paper tried, unless one foreign solid stayed favoured. The figures are rev-vdW-DF2's. Its new cases are too few for a pass. Of 6 processes that grew the metal, it grew it in 3, but all of those are just old cases with one more dose. In 6 that grew an oxide or a nitride, it grew no metal, but nothing else either. For 7 precursors, its temperatures of decomposition were a mean 219 K from the published ones (42% of the absolute temperature; +162 K with its sign), or 120 K (23%; +40 K) if their carbon can become graphite, against 85 K for guessing their median. Many of the published ones are only upper bounds, and one is disputed. On the old cases, which are no test of the changes, it grew the metal in 19 of the 24 that did (RPBE in 4, and rev-vdW-DF2 in 2 if every adsorbate crowds every other), and wrongly in 3 of the 11 that didn't. It was off by 78 K (16%; +58 K) in 18 lowest reported temperatures of growth, against 47 K for guessing, and by 267 K (50%; +255 K) in 8 of decomposition, or 126 K (24%; +37 K) with graphite, against 86 K. Temperatures outside 50 to 650 °C count as those ends, and without graphite 9 of the 15 precursors didn't decompose below 650 °C. Most of the processes that grew the metal burn the ligands of Ru, Rh or Ir, and none confirms the model's growth from a chloride, or of a silicide or an aluminide.", "Against the tabulated enthalpies of 26 whole reactions of 12 precursors (halides, carbonyls and RuO₄), for each molecule of precursor, the mean absolute error was 1.57 eV (47% of the mean size) in rev-vdW-DF2, 1.59 (47%) in r²SCAN+rVV10, 1.94 (57%) in optB88-vdW and 1.76 (52%) in RPBE. Every one was too far uphill in every method, so the methods' spread doesn't show this error. VASP repeated three of them in all but RPBE, and was a further 0.05 to 0.36 eV uphill (2% to 13% of the error). In rev-vdW-DF2, 93 differences between them of over 0.3 eV (5.1 on average) were 15% off, and 95% had the right sign. So rev-vdW-DF2 missed our pass mark (0.5 eV and 15%). For 3 that burn two precursors' ligands, the mean absolute error was 5.53 eV (8.9% of the mean size) in rev-vdW-DF2, 4.46 (7.1%) in r²SCAN+rVV10, 5.67 (9.1%) in optB88-vdW and 4.88 (7.8%) in RPBE. So rev-vdW-DF2 missed our pass mark (the same).", "Against 15 barriers of small molecules on Ru, Rh, Ir and NiAl, derived from measurements (three are those of functionals that match molecular beams, one of them RPBE), the mean absolute error was 0.41 eV (46% of the mean size) in rev-vdW-DF2, 0.50 (55%) in r²SCAN+rVV10, 0.35 (39%) in optB88-vdW and 0.16 (18%) in RPBE. On average rev-vdW-DF2 put the 7 from the gas 0.56 eV (77%) too low, the 5 splittings on the surface 0.29 eV (31%) too low and the 3 recombinations 0.28 eV (22%) too high. In rev-vdW-DF2, 29 differences between them of over 0.2 eV (0.87 on average) were 58% off, and 86% had the right sign. So rev-vdW-DF2 missed our pass mark (0.2 eV and 25%, with differences under 50% off and 85% right in sign). RPBE met it. Trends between faces are barely tested. No measured case had a halogen, a precursor or a large ligand, or was on Mo or a silicide.", "Against 9 binding energies of H, O and small molecules on Ru, Rh and Ir, derived from measurements, the mean absolute error was 0.33 eV (29% of the mean size) in rev-vdW-DF2, 0.49 (43%) in r²SCAN+rVV10, 0.33 (29%) in optB88-vdW and 0.29 (25%) in RPBE. In rev-vdW-DF2, all of them were too strong. RPBE's error is mostly that of NH₃ and two alkanes, which it binds too weakly or not at all. In rev-vdW-DF2, 7 differences between them of over 0.2 eV (0.61 on average) were 25% off, and 100% had the right sign. So rev-vdW-DF2 missed our pass mark (0.2 eV and 25%, with differences under 50% off and 85% right in sign). Trends between faces are barely tested. No measured case had a halogen, a precursor or a large ligand, or was on Mo or a compound."], "this_network": {"fragments": 59, "steps": {"with a saddle": 90, "with an estimated top": 2, "dropped, since a fragment of theirs falls apart by itself": 1, "left out for want of a value": 1}, "layers": 11, "left_out": ["MoF6* + H* → MoF5* + HF*"]}, "how_steps_are_given": "Each functional's list is the reaction energy and the barrier (electronic, in eV), and log10 of the rate constant per second at 200, 300 and 400 °C. All are for the bare face, and count from reactants that lie apart, so crowding changes them. A rate is the constant times each reactant's coverage, and a landing's is for one site at its dose's pressure. The bonds and the prefactor are rev-vdW-DF2's, and the prefactor goes with the electronic barrier at 300 °C. The lists of fastest steps rank only scissions, chosen transfers and desorption, and not additions or most other reverse steps, which may be faster.", "cycle": {"simulation": "rev-vdW-DF2's at 400 °C", "outcome": "no growth of Mo, with solid MoF3 favoured", "route": "A closed route for one unit of film, which doesn't run at any useful rate. It's pieced together from the commonest steps in any of that simulation's cycles, with a preference for taking up a co-reactant and for ordinary by-products.", "net": {"reaction": "MoF6(g) + 3 CH3CH2OH(g) → Mo(s) + 3 CH3CHO(g) + 6 HF(g)", "electronic energy, and free energy at 200, 300 and 400 °C with each gas at 1 bar, in eV": {"rev-vdW-DF2": [4.08, 0.15, -0.58, -1.31], "r²SCAN+rVV10": [4.63, 0.7, -0.03, -0.76], "optB88-vdW": [4.4, 0.46, -0.26, -1.0], "RPBE": [3.46, -0.47, -1.2, -1.93]}, "agreement": "The functionals agree on the sign at 300 °C, where they differ by up to 1.17 eV, or 226% of its mean size.", "by_other_methods": {"about": "Enthalpy at 298 K, partly from measurement. The gases and the solid's free atoms are in each method, in Gaussians, with rev-vdW-DF2's vibrations. The atoms condense by their elements' measured enthalpies of sublimation (CRC Handbook, 2000), and a compound forms from its elements in rev-vdW-DF2. It has no spin–orbit coupling, whose lowering of a heavy atom would put deposition further downhill. No rate or simulation uses it. Against the tabulated enthalpies of 12 reductions of gaseous halides and oxides by H₂, the mean absolute error was 0.46 eV (20% of the mean size) in ωB97M-V, 0.55 (23%) in ωB97M(2) and 0.35 (15%) in CCSD(T). So ωB97M-V missed our pass mark (0.5 eV and 15%). On the 26 reactions by which the slabs' methods were checked, the mean absolute error was 0.72 eV (21% of the mean size) in ωB97M-V, 0.85 (25%) in ωB97M(2) and 0.32 (9.4%) in CCSD(T). On the 3 that burn ligands, the mean absolute error was 1.68 eV (2.7% of the mean size) in ωB97M-V, 1.68 (2.7%) in ωB97M(2) and 0.32 (2.1%) in CCSD(T) (on the 1 that gave a value). No scored case had Rh or Ir.", "enthalpy_at_25_°C_eV": {"CCSD(T)": 1.16, "ωB97M-V": 1.65, "ωB97M(2)": 2.01}}}, "doses": [{"dose": "MoF6", "sum": "MoF6(g) → Mo(s) + 6 F*", "steps": [{"step": "MoF6(g) → MoF6*", "rev-vdW-DF2": [-2.59, 0.0, 3.7, 3.7, 3.7], "r²SCAN+rVV10": [-3.37, 0.0, 3.7, 3.7, 3.7], "optB88-vdW": [-2.81, 0.0, 3.7, 3.7, 3.7], "RPBE": [-1.46, 0.0, 3.7, 3.7, 3.7]}, {"step": "MoF6* → MoF5* + F*", "rev-vdW-DF2": [-1.88, 6.2, 7.4, 8.3], "r²SCAN+rVV10": [-1.93, 0.56, 7.2, 8.2, 9.0], "optB88-vdW": [-1.82, 0.61, 6.7, 7.8, 8.6], "RPBE": [-1.62, 0.3, 10.0, 10.5, 10.9], "bonds_at_the_saddle": "Mo–F 3.35 Å", "log10_prefactor": 13.1}, {"step": "MoF5* → MoF4* + F*, with no saddle by assumption", "note": "Many starts of MoF5* fell apart as they relaxed on the learned potential PET-MAD, so the simulation lets it split and rejoin with no saddle, beside any path that has one. DFT didn't test that.", "reaction_energy_eV": {"rev-vdW-DF2": -0.63, "r²SCAN+rVV10": -0.6, "optB88-vdW": -0.64, "RPBE": -0.44}}, {"step": "MoF4* → MoF3* + F*", "rev-vdW-DF2": [-0.1, 0.51, 7.5, 8.5, 9.1], "r²SCAN+rVV10": [-0.07, 0.53, 7.3, 8.3, 9.0], "optB88-vdW": [-0.1, 0.49, 7.7, 8.6, 9.3], "RPBE": [-0.23, 0.56, 7.0, 8.0, 8.7], "bonds_at_the_saddle": "Mo–F 2.97 Å", "log10_prefactor": 12.9}, {"step": "MoF3* → MoF2* + F*", "rev-vdW-DF2": [-0.44, 0.35, 9.0, 9.7, 10.1], "r²SCAN+rVV10": [-0.51, 0.34, 9.2, 9.8, 10.2], "optB88-vdW": [-0.47, 0.33, 9.2, 9.8, 10.3], "RPBE": [-0.25, 0.53, 7.1, 8.1, 8.8], "bonds_at_the_saddle": "Mo–F 2.26 Å", "log10_prefactor": 12.8}, {"step": "MoF2* → MoF* + F*", "rev-vdW-DF2": [0.3, 0.93, 4.0, 5.7, 6.9], "r²SCAN+rVV10": [0.25, 0.94, 3.9, 5.6, 6.8], "optB88-vdW": [0.3, 0.93, 4.0, 5.7, 7.0], "RPBE": [0.15, 0.79, 5.5, 6.9, 8.0], "bonds_at_the_saddle": "Mo–F 2.29 Å", "log10_prefactor": 13.9}, {"step": "MoF* → Mo* + F*", "rev-vdW-DF2": [0.16, 0.58, 6.5, 7.6, 8.3], "r²SCAN+rVV10": [0.12, 0.62, 6.1, 7.2, 8.0], "optB88-vdW": [0.13, 0.55, 6.8, 7.8, 8.5], "RPBE": [0.41, 0.72, 5.0, 6.3, 7.3], "bonds_at_the_saddle": "Mo–F 2.80 Å", "log10_prefactor": 12.7}, {"step": "Mo* → Mo(s)", "reaction_energy_eV": {"rev-vdW-DF2": -1.12, "r²SCAN+rVV10": -1.18, "optB88-vdW": -1.03, "RPBE": -0.99}}]}, {"dose": "CH3CH2OH", "sum": "3 CH3CH2OH(g) + 6 F* → 3 CH3CHO(g) + 6 HF(g)", "steps": [{"step": "CH3CH2OH(g) → CH3CH2OH*", "times": "3", "rev-vdW-DF2": [-0.92, 0.0, 5.1, 5.0, 5.0], "r²SCAN+rVV10": [-1.08, 0.0, 5.1, 5.0, 5.0], "optB88-vdW": [-0.96, 0.0, 5.1, 5.0, 5.0], "RPBE": [-0.14, 0.0, 2.3, 2.2, 2.2]}, {"step": "CH3CH2OH* + F* → CH3CH2O* + HF*", "times": "3", "rev-vdW-DF2": [0.07, 0.41, 9.3, 10.0, 10.5], "r²SCAN+rVV10": [0.16, 0.48, 8.5, 9.4, 9.9], "optB88-vdW": [0.11, 0.42, 9.2, 9.9, 10.4], "RPBE": [0.05, 0.43, 9.1, 9.8, 10.3], "bonds_at_the_saddle": "O–H 1.83 Å, H–F 0.97 Å", "log10_prefactor": 13.6}, {"step": "CH3CH2O* → CH3CHO* + H*", "times": "3", "rev-vdW-DF2": [-0.13, 0.8, 5.9, 7.1, 8.0], "r²SCAN+rVV10": [-0.21, 0.82, 5.8, 7.0, 7.9], "optB88-vdW": [-0.01, 0.89, 4.9, 6.3, 7.3], "RPBE": [0.03, 0.93, 4.6, 6.0, 7.0], "bonds_at_the_saddle": "C–H 1.56 Å", "log10_prefactor": 14.2}, {"step": "CH3CHO* → CH3CHO(g)", "times": "3", "rev-vdW-DF2": [2.13, 2.13, -4.5, -0.7, 2.0], "r²SCAN+rVV10": [2.4, 2.4, -7.4, -3.1, 0.0], "optB88-vdW": [2.1, 2.1, -4.2, -0.4, 2.3], "RPBE": [1.13, 1.13, 6.1, 8.1, 9.5], "log10_prefactor": 18.1}, {"step": "F* + H* → HF*", "times": "3", "rev-vdW-DF2": [1.68, 1.78, -4.8, -1.6, 0.7], "r²SCAN+rVV10": [1.88, 1.99, -7.1, -3.4, -0.9], "optB88-vdW": [1.73, 1.84, -5.5, -2.2, 0.2], "RPBE": [1.46, 1.62, -3.2, -0.2, 1.9], "bonds_at_the_saddle": "F–H 1.16 Å", "log10_prefactor": 14.1}, {"step": "HF* → HF(g)", "times": "6", "rev-vdW-DF2": [0.32, 0.32, 10.9, 11.4, 11.7], "r²SCAN+rVV10": [0.41, 0.41, 9.9, 10.6, 11.0], "optB88-vdW": [0.32, 0.32, 10.8, 11.3, 11.6], "RPBE": [0.05, 0.05, 13.0, 13.1, 13.1], "log10_prefactor": 14.2}]}]}, "competing_reactions": {"fastest_steps_of_each_reactant_and_ligand": {"MoF6*": [{"step": "MoF6* → MoF5* + F*", "values": "as above"}, {"step": "MoF6* → MoF6(g)", "rev-vdW-DF2": [2.59, 2.59, -11.7, -7.1, -3.8], "r²SCAN+rVV10": [3.37, 3.37, -20.0, -13.9, -9.7], "optB88-vdW": [2.81, 2.81, -14.0, -8.9, -5.4], "RPBE": [1.46, 1.46, 0.3, 2.9, 4.6], "log10_prefactor": 15.7}], "CH3CH2OH*": [{"step": "CH3CH2OH* → CH3CH2O* + H*", "rev-vdW-DF2": [-1.61, 0.24, 12.0, 12.2, 12.3], "r²SCAN+rVV10": [-1.72, 0.26, 11.8, 12.0, 12.2], "optB88-vdW": [-1.63, 0.26, 11.7, 12.0, 12.1], "RPBE": [-1.41, 0.29, 11.5, 11.7, 11.9], "bonds_at_the_saddle": "O–H 1.19 Å", "log10_prefactor": 14.3}, {"step": "CH3CH2OH* + F* → CH3CH2O* + HF*", "values": "as above"}, {"step": "CH3CH2OH* → CH3CH2OH(g)", "rev-vdW-DF2": [0.92, 0.92, 7.4, 9.0, 10.1], "r²SCAN+rVV10": [1.08, 1.08, 5.8, 7.7, 8.9], "optB88-vdW": [0.96, 0.96, 7.0, 8.7, 9.8], "RPBE": [0.14, 0.14, 13.0, 13.1, 13.1], "log10_prefactor": 17.1}]}, "the_precursor_alone": {"about": "One dose and purge of the precursor on the clean face at 400 °C, in rev-vdW-DF2's simulation.", "gases_given_off_less_taken_up_per_nm2": {"MoF6(g)": -2.5, "MoF5(g)": 0.13, "MoF4(g)": 0.0062}, "left_on_each_nm2": {"F*": 14}, "one_of_its_routes": "MoF6(g) → Mo(s) + 6 F*", "steps": [{"step": "MoF6(g) → MoF6*", "values": "as above"}, {"step": "MoF6* → MoF5* + F*", "values": "as above"}, {"step": "MoF5* → MoF4* + F*, with no saddle by assumption", "values": "as above"}, {"step": "MoF4* → MoF3* + F*", "values": "as above"}, {"step": "MoF3* → MoF2* + F*", "values": "as above"}, {"step": "MoF2* → MoF* + F*", "values": "as above"}, {"step": "MoF* → Mo* + F*", "values": "as above"}, {"step": "Mo* → Mo(s)", "values": "as above"}]}, "by_thermodynamics": {"about": "Each reactant's most favourable overall reaction by itself or with the film, whatever its rate, among the calculated solids and this network's gases, by rev-vdW-DF2's free energy at 300 °C.", "MoF6": "none", "CH3CH2OH": {"reaction": "9/2 Mo(s) + CH3CH2OH(g) → 2 Mo2C(s) + 1/2 MoO2(s) + 3 H2(g)", "electronic energy, and free energy at 200, 300 and 400 °C with each gas at 1 bar, in eV": {"rev-vdW-DF2": [-1.44, -2.97, -3.15, -3.34], "r²SCAN+rVV10": [-1.17, -2.7, -2.88, -3.07], "optB88-vdW": [-1.52, -3.05, -3.23, -3.42], "RPBE": [-0.39, -1.92, -2.1, -2.29]}, "agreement": "The functionals agree on the sign at 300 °C, where they differ by up to 1.13 eV, or 40% of its mean size."}}, "decomposition_in_the_gas": {"method": "Single points in Gaussian bases in our DFT code, on PBE0-D3(BJ) structures, for the single steps that a search with the learned potential OrbMol-v2 found likeliest. Saddles have transition-state theory's rates, and bonds that break without one a ceiling, from rejoining at every collision. The rates are for 10 Pa of the vapour in 100 Pa of N2, and are forward ones alone, so less is lost where the products rejoin. Surfaces, chains and routes of several steps aren't counted, and can be far faster. Against 5 measured rates of silanes' and aluminium alkyls' eliminations at high pressure, the rates were off by a mean factor of 18.1 in ωB97M-V, 19.8 in PBE0-D3(BJ) and 86.0 in r²SCAN-D4. As free-energy barriers, in ωB97M-V, 8 differences between them of over 0.2 eV (0.68 on average) were 29% off, and 100% had the right sign. So ωB97M-V missed our pass mark (tenfold, with differences under 50% off and 85% right in sign). No transition metal's rate was checked, nor the slowing at low pressure. These rates aren't in the simulation.", "MoF6": {"fastest_at_400_°C": "MoF6 → MoF5 + F", "log10 of a ceiling on the calculated channels' forward rate per second at 200, 300 and 400 °C": {"ωB97M-V": [-19.4, -12.8, -8.2], "PBE0-D3(BJ)": [-20.0, -13.2, -8.6], "r²SCAN-D4": [-26.0, -18.2, -12.8], "ωB97M(2)": [-21.4, -14.5, -9.6], "CCSD(T)": [-19.9, -13.2, -8.6]}}, "CH3CH2OH": {"fastest_at_400_°C": "CH3CH2OH → C2H4 + H2O", "log10 of the calculated channels' forward rate per second at 200, 300 and 400 °C": {"ωB97M-V": [-16.4, -11.2, -7.5], "PBE0-D3(BJ)": [-16.1, -10.9, -7.2], "r²SCAN-D4": [-14.7, -9.7, -6.2], "ωB97M(2)": [-16.9, -11.6, -7.8], "CCSD(T)": [-17.1, -11.8, -7.9]}}}}, "simulated_growth": {"about": "Simulated every 25 °C. Growth is the metal's atoms a nm² in the last cycle, and counts from 0.15. It's unlimited, as in chemical vapour deposition, if it's over 30 or if a dose of the precursor by itself still deposits over a quarter as much after 200 to 1,900 s of it, on the shared steps, which lack any traps or routes that this cycle's add. That deposit may then still be changing, by tenfold or more. What one reactant deposits otherwise is named at about that share, and etching is a net loss of the metal. Such rates assume an endless supply of gas. Self-limited growth needn't be saturated, since the cycle may clear the residues that stop a reactant by itself. A window is where growth is self-limited, the metal's share of the deposit is within 9 at.% of the film's, the precursor doesn't go on depositing with its residues, and no foreign solid is named. One is named only if it's favoured at the end of every dose (in unlimited growth, of the precursor's), among the elements and the incomplete set of compounds, nearly all binary, that were calculated. The face also has to hold over one atom a nm² of each of its foreign elements, even if only in whole ligands, so a solid may be favoured within a window too. Of several, the one that gains most for each of its atoms is named, though another may be more stable. All four functionals put every checked deposition from a halide, a carbonyl or RuO4 too far uphill, by about half of its enthalpy's mean size, so a lack of growth, or etching, may be false even where they agree.", "rev-vdW-DF2": {"outcomes": {"50 to 150 °C": "no growth of Mo", "175 to 400 °C": "no growth of Mo, with solid MoF3 favoured", "425 to 650 °C": "no growth of Mo"}, "°C": [100, 150, 200, 250, 300, 350, 400], "Mo in a cycle": [0, 0, 0, 0, 0, 0, 0], "Mo from the precursor alone": [0, 0, 0, 0, 0, 0, 0], "at_400_°C_where_the_cycles_give_no_growth": {"left_on_each_nm2": {"F*": 14}}}, "r²SCAN+rVV10": {"outcomes": {"50 to 400 °C": "no growth of Mo, with solid MoF3 favoured", "425 to 650 °C": "no growth of Mo"}, "°C": [100, 150, 200, 250, 300, 350, 400], "Mo in a cycle": [0, 0, 0, 0, 0, 0, 0], "Mo from the precursor alone": [0, 0, 0, 0, 0, 0, 0], "at_400_°C_where_the_cycles_give_no_growth": {"left_on_each_nm2": {"F*": 18}}}, "optB88-vdW": {"outcomes": {"50 to 400 °C": "no growth of Mo, with solid MoF3 favoured", "425 to 650 °C": "no growth of Mo"}, "°C": [100, 150, 200, 250, 300, 350, 400], "Mo in a cycle": [0, 0, 0, 0, 0, 0, 0], "Mo from the precursor alone": [0, 0, 0, 0, 0, 0, 0], "at_400_°C_where_the_cycles_give_no_growth": {"left_on_each_nm2": {"F*": 14}}}, "RPBE": {"outcomes": {"50 to 400 °C": "no growth of Mo, with solid MoF3 favoured", "425 °C": "no growth of Mo", "450 to 550 °C": "no growth of Mo, with solid C favoured", "575 °C": "etching, with solid C favoured", "600 °C": "no growth of Mo, with solid C favoured", "625 to 650 °C": "etching, with solid C favoured"}, "°C": [100, 150, 200, 250, 300, 350, 400], "Mo in a cycle": [0, 0, 0, 0, 0, 0, 0], "Mo from the precursor alone": [0, 0, 0, 0, 0, 0, 0], "still_changing_in_the_last_cycle": "650 °C", "at_400_°C_where_the_cycles_give_no_growth": {"left_on_each_nm2": {"F*": 14}}}, "rev-vdW-DF2, if every adsorbate crowds every other": {"50 to 125 °C": "no growth of Mo", "150 to 400 °C": "no growth of Mo, with solid MoF3 favoured", "425 to 650 °C": "no growth of Mo"}, "rev-vdW-DF2, if a metal atom can join or leave the film with one halogen, as at a kink": {"50 to 150 °C": "no growth of Mo", "175 to 400 °C": "no growth of Mo, with solid MoF3 favoured", "425 to 575 °C": "no growth of Mo", "600 to 650 °C": "no growth of Mo, with solid C favoured"}}, "one_simulated_cycle": {"about": "Cycle 100 of rev-vdW-DF2's simulation at 400 °C, on each nm². Only the largest amounts are given.", "doses": [{"dose": "MoF6", "gases_given_off_less_taken_up": {}, "left_after_its_purge": {"F*": 14}}, {"dose": "CH3CH2OH", "gases_given_off_less_taken_up": {}, "left_after_its_purge": {"F*": 14}}]}, "simulated_window_up_to_400_°C": {"rev-vdW-DF2": "none", "r²SCAN+rVV10": "none", "optB88-vdW": "none", "RPBE": "none", "agreement": "No functional has one.", "rev-vdW-DF2, if every adsorbate crowds every other": "none", "rev-vdW-DF2, if the steps whose tops weren't found have no barrier": "none", "rev-vdW-DF2, if a metal atom can join or leave the film with one halogen, as at a kink": "none"}}